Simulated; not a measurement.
{"formula": "KFeTiSe3", "space_group": "P2_1/m", "property": "band gap", "method": {"name": "HSE06, without phonons or spin–orbit coupling", "program": "dft", "known_error": "In our tests on 44 magnetic insulators of 3d metals, HSE06 missed the measured gap, mostly an edge of absorption, by 0.7 eV on average, and was usually too wide."}, "notes": ["HSE06 can open a false gap in a magnetic chalcogenide, pnictide or intermetallic compound of V, Cr, Fe, Co or Ni that is really a metal, or make a real gap far too wide: in one of our tests three times the measured one.", "Coordinates of k are in the reciprocal axes of the conventional cell.", "The remaining notes are on the crystal's structure and ground state.", "Without a U, r²SCAN can turn an insulating sulfide or selenide with moments into a metal, as r²SCAN did GaV₄S₈ in our tests, though most such metals had no gap in HSE06 either.", "r²SCAN can give a metal moments that are too large, or that the real one lacks, and can choose the wrong order.", "r²SCAN puts the magnetic metals Cr, Fe and Co too low in energy beside many of their compounds, so this crystal's energy above the hull may be too high."], "caution": "Some of these results are doubtful; see the notes after them.", "structure": {"cell": {"a": 8.757, "b": 3.782, "c": 9.438, "beta": 112.94}, "sites": [["K", "2e", 0.2138, 0.25, 0.2465], ["Fe", "2e", 0.0756, 0.25, 0.5945], ["Ti", "2e", 0.6629, 0.25, 0.1415], ["Se", "2e", 0.1294, 0.25, 0.8635], ["Se", "2e", 0.5364, 0.25, 0.8483], ["Se", "2e", 0.7669, 0.25, 0.4531]], "relaxed_in": "r²SCAN", "starting_structure": "a calculated one from the Alexandria database"}, "values": {"band_gap_eV": 1.05, "gap_type": "direct", "valence_top_at": "Γ", "conduction_bottom_at": "Γ", "least_direct_gap_eV": 1.05}, "ground_state": {"method": "r²SCAN", "program": "dft", "energy_above_hull_meV_per_atom": 18, "band_gap_eV": 0.0, "magnetic_order": "ferrimagnetic", "kind_of_order_is_decided_in_this_method": false}, "notes_on_the_results": {"notes": ["Both edges belong to the minority spin.", "The valence bands are as high at a point near k = (0.04, 0, −0.34), to within 0.01 eV.", "HSE06's state is the lower of two that were found with the d or f orbitals filled differently, by 14 meV per atom.", "The structure was relaxed as a metal's, since r²SCAN leaves it no gap.", "The remaining notes are on the crystal's structure and ground state.", "The magnetic order is undecided, since the lowest states are too close to rank with confidence."]}, "run_times": {"this_property": ["HSE06 single point with band energies (12 atoms, 63 k-points, bands at 13 k-points, spin-polarised): 3.1 min on 16 vCPUs (Intel Xeon).", "HSE06 single point with band energies (12 atoms, 63 k-points, bands at 13 k-points, spin-polarised): 5.5 min on 32 vCPUs (Intel Xeon).", "PBEsol+U single point, 2 runs (12 atoms, 12 k-points, spin-polarised): 12 to 20 s each on 4 vCPUs (Intel Xeon).", "PBEsol+U search for the lowest filling of the orbitals (12 atoms, 12 k-points, spin-polarised, light settings): 5.1 min on 4 vCPUs (Intel Xeon).", "Together these used 4.1 vCPU-hours."]}}